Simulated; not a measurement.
{"formula": "InUI6", "space_group": "C2/m", "property": "band gap", "method": {"name": "HSE06, without phonons or spin–orbit coupling", "program": "dft", "known_error": "We have no test on such magnets, and in our tests on four magnetic dioxides of actinides HSE06 missed the measured gap by 0.3 eV on average."}, "notes": ["HSE06 with spin–orbit coupling isn't set up here for magnets.", "Spin–orbit coupling, which is left out, splits a partly filled f shell, and may change this gap markedly.", "The remaining notes are on the crystal's structure and ground state.", "A partly filled 5f shell has several states in r²SCAN, and a calculation can end in one that is up to 0.1 eV per atom above the lowest, with another gap and another ranking of the magnetic orders.", "The ground state's moments on uranium are the spins alone, without the orbital moments that spin–orbit coupling brings. The real moments on uranium, and their order, may be quite different, or they may vanish.", "r²SCAN+rVV10 can give a metal moments that are too large, or that the real one lacks, and can choose the wrong order."], "caution": "The crystal's structure or ground state is in some doubt; see the notes after the results.", "values": {"band_gap_eV": 0.16, "gap_type": "direct", "valence_top_at": "Γ", "conduction_bottom_at": "Γ", "least_direct_gap_eV": 0.16, "band_gap_with_spin_orbit_eV": null}, "structure": {"cell": {"a": 7.458, "b": 12.674, "c": 7.446, "beta": 108.46}, "sites": [["In", "2a", 0, 0, 0], ["U", "2d", 0, 0.5, 0.5], ["I", "4i", 0.2486, 0, 0.7501], ["I", "8j", 0.2658, 0.3337, 0.759]], "relaxed_in": "r²SCAN+rVV10", "starting_structure": "a calculated one from the Alexandria database"}, "ground_state": {"method": "r²SCAN+rVV10", "program": "dft", "energy_above_hull_meV_per_atom": 89, "band_gap_eV": 0.0, "band_gap_with_spin_orbit_eV": 0.0, "magnetic_order": "ferromagnetic", "kind_of_order_is_decided_in_this_method": false}, "notes_on_the_results": {"notes": ["Both edges belong to the majority spin.", "The remaining notes are on the crystal's structure and ground state.", "The crystal's relaxation moved far from the starting structure.", "The magnetic order is undecided, since the lowest states are too close to rank with confidence.", "r²SCAN puts the filled 5f levels of uranium too high and the empty ones too low, which can close a gap, and then makes its magnetic order unreliable. Such salts are usually insulators, so the real crystal may well have a gap."]}, "run_times": {"this_property": ["HSE06 single point with band energies, 3 runs (8 atoms, 45 k-points, spin-polarised): from 7.2 min (bands at 5 k-points) to 12 min (bands at 13 k-points) on 16 vCPUs, summing to 28 min.", "HSE06 single point with band energies (8 atoms, 45 k-points, bands at 13 k-points, spin-polarised): 8.4 min on 32 vCPUs (AMD EPYC).", "PBEsol+U single point, 2 runs (8 atoms, 8 k-points, spin-polarised): 20 s to 3.2 min each on 4 vCPUs (Intel Xeon).", "PBEsol+U search for the lowest filling of the orbitals (8 atoms, 8 k-points, spin-polarised, light settings): 2.4 min on 4 vCPUs (Intel Xeon).", "Together these used 12 vCPU-hours."]}}